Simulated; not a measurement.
{"material": "amorphous Si₅₀Ca₂₇Al₂₃ oxide", "nominal_atomic_percent": {"Al": 8.8, "Ca": 10.33, "O": 61.76, "Si": 19.12}, "how_its_cells_were_made": "The learned potential PET-MAD-S 1.6 cooled 6 melts of about 99 atoms (starting temperature 3700 to 4300 K) at 81 to 95 K/ps, with its pressure corrected to DFT's, to 45% of their starting temperature, and then to 300 K in a few ps. VASP, in r²SCAN+rVV10 without spin, then relaxed each glass's atoms and volume at 0 K. Springs kept the hot anions from pairing. So fast a quench leaves more disorder than a real glass has, and the composition may really crystallise or unmix.", "cell": "Number 3 of 6. One cell's values scatter about the glass's.", "atoms_in_the_cell": {"Al": 8, "Ca": 11, "O": 61, "Si": 19}, "structure": {"method": "A learned potential's quench, last relaxed in r²SCAN+rVV10 by our DFT code.", "cubic_cell_side_angstrom": 11.092, "positions_angstrom": {"Al": [[3.64, 0.64, 5.12], [9.39, 3.41, 8.31], [10.61, 7.22, 8.57], [6.22, 10.64, 6.67], [9.92, 10.9, 1.96], [5.55, 9.35, 3.97], [1.77, 1.96, 10.16], [4.14, 8.0, 6.25]], "Ca": [[6.59, 4.78, 10.32], [0.65, 9.11, 5.45], [9.98, 1.38, 5.56], [6.86, 8.28, 1.47], [9.44, 6.77, 4.43], [4.51, 1.83, 8.25], [3.59, 9.72, 10.81], [4.56, 4.74, 2.68], [4.08, 4.79, 6.48], [2.19, 5.85, 10.95], [10.33, 3.56, 0.62]], "O": [[0.25, 0.01, 6.98], [2.21, 8.83, 3.21], [3.04, 10.93, 1.83], [7.68, 5.49, 6.04], [1.32, 2.06, 0.82], [1.08, 4.59, 1.49], [9.45, 6.81, 7.32], [6.63, 9.59, 8.0], [8.47, 6.88, 2.36], [6.56, 1.13, 7.48], [4.6, 6.89, 7.53], [0.39, 5.88, 9.27], [4.92, 1.73, 1.69], [7.6, 8.65, 10.33], [2.88, 9.05, 6.85], [0.62, 6.86, 4.59], [0.46, 10.57, 2.38], [9.53, 8.98, 4.81], [7.88, 4.71, 3.55], [6.99, 2.91, 5.23], [3.07, 7.86, 0.85], [2.8, 6.31, 2.93], [3.47, 3.66, 0.78], [8.43, 4.58, 0.87], [3.22, 6.88, 5.33], [2.17, 11.02, 4.42], [1.27, 3.64, 9.93], [8.33, 4.78, 8.62], [7.63, 10.77, 5.57], [0.29, 0.83, 9.72], [5.4, 10.24, 1.12], [1.84, 10.09, 8.99], [2.76, 7.72, 9.23], [4.76, 8.17, 2.93], [3.18, 2.32, 5.4], [9.36, 2.45, 9.77], [2.15, 1.52, 8.37], [5.88, 3.58, 7.46], [7.07, 6.93, 8.42], [0.64, 8.15, 7.6], [2.18, 4.64, 4.88], [2.6, 2.96, 3.03], [8.61, 2.57, 7.04], [6.23, 5.72, 1.53], [5.19, 8.22, 9.72], [2.41, 4.8, 7.86], [7.21, 9.34, 3.44], [9.81, 1.14, 0.8], [4.83, 11.03, 3.7], [4.54, 0.19, 6.49], [5.59, 2.84, 10.38], [4.38, 5.72, 10.01], [10.13, 8.28, 9.87], [5.45, 4.98, 4.64], [3.48, 1.35, 10.52], [9.21, 9.56, 1.02], [10.95, 3.79, 7.7], [9.14, 0.12, 3.5], [0.48, 2.54, 4.65], [5.43, 8.97, 5.63], [9.08, 10.75, 9.76]], "Si": [[2.05, 6.2, 4.46], [1.93, 10.43, 2.93], [4.44, 2.39, 0.25], [9.81, 1.0, 10.29], [9.11, 9.3, 10.53], [6.67, 8.41, 9.01], [6.97, 2.54, 6.85], [4.26, 6.99, 9.09], [4.65, 0.18, 2.06], [1.96, 3.04, 4.57], [2.02, 8.7, 8.14], [7.78, 5.47, 2.04], [1.03, 4.51, 8.55], [3.25, 7.83, 2.43], [8.39, 10.03, 4.36], [6.95, 4.51, 4.88], [2.0, 3.3, 1.57], [8.1, 5.99, 7.56], [1.08, 0.32, 8.28]]}}, "density": {"method": "The volume that VASP's r²SCAN+rVV10 gave after the learned potential's quench.", "known_error": "It was 4% from the measured density (root mean square) in 45 oxide glasses and dense films.", "g_per_cm3": 2.64}, "thermal_conductivity": {"method": "Calculated by the harmonic theory of Allen and Feldman, in r²SCAN+rVV10 without spin, by our plane-wave PAW DFT code. That relaxed the cell's atoms again at its volume, to 0.003 eV/Å, and found its force constants by perturbation theory, at 500 eV and Γ. They were interpolated to 4×4×4 wavevectors, with the long-ranged forces of the Born charges. A mode's diffusivity sums its couplings to the others by the heat flux, and we gave that sum's delta function a Gaussian's standard deviation of 1.4 meV, which is four spacings of the lower half of the modes. The modes have Bose–Einstein statistics, and the structure is frozen at every temperature. Anharmonicity, the long free paths of sound waves, any electrons' heat and a film's interfaces are left out.", "known_error": "It usually reads low, and it failed its check on films. For about 55 bulk oxide glasses at room temperature, it gave a median 0.8 of the measured value, and 0.65 to 1.1 for eight in ten. About a quarter of those were measured as diffusivities, which we multiplied by our own heat capacities. For 19 oxide and nitride films the median was 0.8 too, but that range was 0.5 to 1.6, and it predicted the changes between one laboratory's films no better than assuming none. In–Zn and In–Ga–Zn oxides read 0.45 to 0.75, and no oxide of Hf or Zr could be checked. Other temperatures are nearly unchecked, and the cold values can be much lower still, as Si₃N₄'s was at 100 K.", "at_300_k_w_per_m_k": 0.844, "along_x_y_and_z_at_300_k_w_per_m_k": [0.835, 0.917, 0.78], "by_temperature_w_per_m_k": {"100 K": 0.447, "150 K": 0.608, "200 K": 0.715, "250 K": 0.79, "300 K": 0.844, "400 K": 0.917, "500 K": 0.961, "600 K": 0.989}}, "dielectric_response": {"method": "Perturbation theory in r²SCAN+rVV10 by our DFT code, on a shifted 2×2×2 mesh, with the ions' part from the harmonic modes at Γ. One soft mode can dominate that part in a cell.", "known_error": "These weren't themselves checked against measurements. In 356 oxide cells both constants were a median 2% above those of a method in VASP, whose static constant erred by about 25% against measured oxides. That one was 1.6 to 1.8 times too high for five of nine films with much La or Zr, and only 0.4 to 0.6 of the four highest measured constants, those of Nb₂O₅, SrTa₂O₆, LaLuO₃ and a bismuth borate.", "electronic_dielectric_constant": 2.51, "static_dielectric_constant": 6.94, "mean_born_charges_e": {"Al": 2.67, "Ca": 2.36, "O": -1.72, "Si": 3.02}}, "run_times": ["r²SCAN+rVV10 relaxation, perturbation theory with a field and Allen–Feldman sums in our DFT code (99 atoms): 452 s on 16 vCPUs (AMD EPYC)."]}